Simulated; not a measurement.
{"formula": "Ni2PdGe4", "space_group": "R-3m", "property": "orbital make-up of the electronic states", "method": {"name": "r²SCAN, with Löwdin's projections of the states", "program": "our DFT code", "known_error": "In our tests on 61 crystals, our DFT code and VASP agreed within 0.05 eV on a centre and 1 point on a share nine times in ten, but another choice of orbitals often changes a share by 10 to 60% of itself, and typically moves a centre by 0.1 eV, or by 0.3 for an early metal's d and 0.7 for a metal's p."}, "notes": ["Our DFT code projects the states on free atoms' orbitals, made orthogonal by Löwdin's method, and our own script averages over energy, so counts and shares are approximate.", "A shell's centre is the mean energy of the middle 80% of its filled states, over all its element's atoms, and its marks are the means around their 10% and 90% points. Its count includes its share of the bonds, so a formally empty shell has one too.", "Energies are from the Fermi level, and states are counted down to −12 eV, or −17 for Ge 4s and Ge 4p. A shell may have gaps between its marks, so its centre is a mean and needn't be a level. Weight in a distant band can pull a mark far out, and the centre too.", "Densities of states are of both spins, and are converged to about 5%, except beside narrow peaks and in dips. Those at the Fermi level are averaged over about 0.1 eV, so beside a steep edge they take in its tail.", "The rest of the states lies in shells that aren't named, such as most elements' outer s, or in no orbital, as between the atoms. Most metals' empty p shells aren't projected on, so their neighbours' counts and shares take in part of that weight."], "structure": {"cell": {"a": 3.808, "c": 25.396}, "sites": [["Ni", "6c", 0, 0, 0.1013], ["Pd", "3a", 0, 0, 0], ["Ge", "6c", 0, 0, 0.1976], ["Ge", "6c", 0, 0, 0.389]], "relaxed_in": "r²SCAN", "starting_structure": "a calculated one from the Alexandria database"}, "values": {"filled_shells": {"Ni 3d": {"electrons_per_atom": 8.9, "centre_eV": -2.59, "lower_mark_eV": -4.3, "upper_mark_eV": -1.4}, "Pd 4d": {"electrons_per_atom": 9.2, "centre_eV": -3.7, "lower_mark_eV": -5.4, "upper_mark_eV": -1.9}, "Ge 4s": {"electrons_per_atom": 1.5, "centre_eV": -8.89, "lower_mark_eV": -11.8, "upper_mark_eV": -3.2}, "Ge 4p": {"electrons_per_atom": 2.7, "centre_eV": -4.03, "lower_mark_eV": -8.7, "upper_mark_eV": -0.9}}, "states_at_the_fermi_level_per_eV_per_atom": 0.3, "mean_states_per_eV_per_atom_in_ranges_from_the_fermi_level": {"−1.5 to 0 eV": 0.44, "−0.3 to 0 eV": 0.31, "0 to 0.3 eV": 0.31, "0 to 1.5 eV": 0.35}, "shares_at_the_fermi_level_percent": {"Ge 4p": 49, "Ni 3d": 27, "Pd 4d": 9, "Ge 4s": 9, "the rest": 6}, "states_at_the_fermi_level_per_eV_per_atom_of_its_element": {"Ni 3d": 0.29, "Pd 4d": 0.2, "Ge 4s": 0.047, "Ge 4p": 0.25}}, "ground_state": {"method": "r²SCAN", "program": "our DFT code", "energy_above_hull_meV_per_atom": 46, "magnetic_order": "none"}, "notes_on_the_results": {"notes": ["Within 1.5 eV of the Fermi level the density of states, per eV and atom and averaged over about 0.1 eV, is highest (0.67) at the lower end of that range. Within 1.5 eV of the Fermi level it is lowest (0.30) at the Fermi level."]}, "run_times": {"this_property": ["Our DFT code, r²SCAN single point with density of states (7 atoms, 11×11×11 k-mesh, 20×20×20 k-mesh for the density of states): 30 s on 16 vCPUs (AMD EPYC)."]}}